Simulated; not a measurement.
{"material": "A free film of non-polar orthorhombic (Pbcn) ZrO2 with (011) faces, 8 layers of cations thick, at its crystal's own lattice, bare", "series": ["A free film of ZrO2, about 1.5 nm thick, at its crystal's own lattice, bare. What changes is the phase and its face.", "A free film of a compound in the phase non-polar orthorhombic (Pbcn) with (011) faces, 8 layers of cations thick, at its crystal's own lattice, bare. What changes is the compound.", "A free film of ZrO2 with faces that come from the fluorite cube's {110}, 8 layers of cations thick, at its crystal's own lattice, bare. What changes is the phase and its face.", "A free film of non-polar orthorhombic (Pbcn) ZrO2 with (011) faces, at its crystal's own lattice, bare. What changes is the thickness.", "A free film of non-polar orthorhombic (Pbcn) ZrO2 with (011) faces, 8 layers of cations thick, at its crystal's own lattice, with both faces ended alike. What changes is the ending."], "method": "Plane-wave PAW DFT in VASP 6.6.1, with static nuclei and a 600 eV cutoff, on a neutral periodic film of Zr16O32 with 14 Å of vacuum and a dipole correction. It was cut from the crystal's r²SCAN+rVV10 structure (indexed on a cell of 5.029, 5.615 and 5.183 Å at 90.0°, 90.0° and 90.0°), with a face of 5.029 × 7.641 Å at 90.0°. Energies are on a 2×1 k-mesh that is shifted off Γ. Levels are on a 2×2 one with Γ, which can miss a band's edge, and so are HSE06's energies, as differences from r²SCAN+rVV10's. One-shot HSE06 is HSE06's energy and levels on r²SCAN+rVV10's orbitals, without self-consistency. There is no vibrational energy, substrate or electrode. The learned potential PET-MAD, with an electrostatic term of ours, relaxed 834 arrangements of a face on 3 cuts of the crystal, with the inside held, and then 31 whole films. It also relaxed 10 starts made from the forms that like films take at another thickness or strain, in a smaller cell or in a like compound. This film comes from such a start. With steps from PET-MAD, r²SCAN+rVV10 relaxed 6 structures, and this is the lowest that keeps the phase. The others ended +0.27, -0.49, -0.49, -0.49 and -0.49 eV from it. No larger cell was searched, and no other phase unless this film or a like one fell into it. Every atom was free, with no symmetry. The other functionals' values are single points on that structure and on its crystal's. By our own marks, a film keeps its phase if at most a twentieth of its middle layers' bonds break, as few are new, and as vectors they lie within 0.35 Å of the crystal's on average. A bond that moves by over 1.2 Å counts as broken.", "known_errors": ["r²SCAN+rVV10's bare surface energies, as means over Wulff shapes, against 17 measured on oxides, nearly all by calorimetry on powders: 28% off on average (our mark is 25%), and 7 are too large in size; the changes between them are 79% off (mark 50%), and 37 of 49 go the right way. This missed our marks. The measurements disagree too: monoclinic ZrO2 has 3.45 J/m² by its heat of solution (Radha et al., 2009), and 1.93 by that of adsorbing water (Drazin and Castro, 2015).", "r²SCAN+rVV10's shifts of the outer atoms, against 18 from diffraction on TiO2, Al2O3, MgO and ZnO: 64% off on average (our mark is 40%), and 12 are too large in size; 16 of 18 have the right sign. This missed our marks.", "The crystals' ionisation energies in HSE06, one-shot or self-consistent, against 9 from photoemission on oxides and GaN: 7% off on average (our mark is 10%), and 3 are too large in size; the changes between them are 71% off (mark 50%), and 24 of 27 go the right way. This missed our marks.", "A search with twice the effort, from another seed, found a lower form, by over 0.02 J/m², in 0 of 40 bare films that keep their phase. The largest gain was 0.00 J/m², or 0% of their mean surface energy.", "The records give the forms so found, but a film with no such start may have missed as much.", "In PBEsol, Quantum ESPRESSO's energies for each area differ from VASP's by 1.1% on average, in 82 of our bare films.", "On average over the 319 of our bare ZrO2 films that had both, one-shot HSE06 differs from self-consistent HSE06 by 0.2% in the energy for each area, +0.05 eV (+0.6%) in the ionisation energy and +0.12 eV (+2.4%) in the gap."], "doubts": ["Some of these results are doubtful; see the notes after them."], "thickness_at_the_crystal's_density_nm": 1.52, "r²SCAN+rVV10_phase": "Of the 66 bonds that its middle has as cut, it has broken 0, and it has made 2 new. As vectors they lie 0.28 Å from the crystal's. The coordination there is 6.1. So it keeps its phase. It is only metastable, as another film that was found lies 0.49 eV a cell (31 meV per cation) lower in r²SCAN+rVV10, at the same lattice. Of the 66 bonds that that one's middle has as cut, it has broken 0, and it has made 6 new. As vectors they lie 0.25 Å from the crystal's. The coordination there is 6.2. So it narrowly fails our marks, and is counted as having left its phase, though it may only be a distorted form of that. Of the compound's crystals that we calculated, each turned and strained to fit, the nearest to its middle is non-polar orthorhombic (Pbcn), with the atoms a root-mean-square 0.25 Å off, and the next is tetragonal (P4₂/nmc), at 0.32 Å. That is no close fit.", "energies": {"about": "The film's energy over that of its crystal, for the area of its two faces, so it's their mean.", "surface_energy_J_per_m2": {"r²SCAN+rVV10": 1.88, "r²SCAN": 1.706, "PBEsol": 1.516, "LDA": 1.637, "one-shot HSE06": 1.63, "HSE06": 1.622, "spread_as_percent_of_the_main_value": 19}, "the_compound's_usual_phase": "monoclinic (P2₁/c)", "the_film's_energy_over_that_phase's_crystal_meV_per_cation": {"r²SCAN+rVV10": 706.0, "r²SCAN": 637.4, "PBEsol": 613.9, "LDA": 689.0, "one-shot HSE06": 597.1, "HSE06": 598.3}, "its_own_crystal's_part_of_that_meV_per_cation": {"r²SCAN+rVV10": 142.5, "r²SCAN": 125.9, "PBEsol": 159.5, "LDA": 198.1, "one-shot HSE06": 108.6, "HSE06": 112.1}}, "r²SCAN+rVV10_stress": {"about": "The film's stress beyond its crystal's, as the mean of its two faces. It's positive where a face would shrink, and x is along the cell's first axis.", "surface_stress_N_per_m": {"xx": -1.84, "yy": -1.56, "xy": 1.51}}, "levels_eV": {"the_top's_vacuum_over_the_bottom's": {"r²SCAN+rVV10": 0.0, "r²SCAN": 0.0, "PBEsol": 0.0, "LDA": 0.0, "HSE06": 0.0}, "about_the_edges": "Against the vacuum beside each face. The film's own edges are its last filled and first empty levels, wherever in the film they lie. The crystal's edges are those of the bulk, placed by the mean potential at the middle layers' cations, so they leave out surface states and confinement.", "the_film's_own_edges": {"r²SCAN+rVV10": {"top": {"ionisation_energy": 6.14, "electron_affinity": 1.72}, "bottom": {"ionisation_energy": 6.14, "electron_affinity": 1.72}, "gap": 4.42}, "one-shot HSE06": {"top": {"ionisation_energy": 6.89, "electron_affinity": 1.36}, "bottom": {"ionisation_energy": 6.89, "electron_affinity": 1.36}, "gap": 5.53}, "HSE06": {"top": {"ionisation_energy": 6.81, "electron_affinity": 1.45}, "bottom": {"ionisation_energy": 6.8, "electron_affinity": 1.44}, "gap": 5.36}}, "the_crystal's_edges": {"r²SCAN+rVV10": {"top": {"ionisation_energy": 6.38, "electron_affinity": 1.3}, "bottom": {"ionisation_energy": 6.38, "electron_affinity": 1.29}, "gap": 5.08}, "one-shot HSE06": {"top": {"ionisation_energy": 7.13, "electron_affinity": 0.79}, "bottom": {"ionisation_energy": 7.13, "electron_affinity": 0.79}, "gap": 6.34}, "HSE06": {"top": {"ionisation_energy": 7.04, "electron_affinity": 0.8}, "bottom": {"ionisation_energy": 7.04, "electron_affinity": 0.79}, "gap": 6.24}}}, "r²SCAN+rVV10_structure": {"about": "Coordinations are Hoppe's effective ones, with their weighted bond lengths. An anion's charge is Bader's, with its hydrogens'. A face's anions are those down to 1.2 Å under its outer layer of cations. As cut, each layer has cations at more than one height, and the spacings are between the layers' mean heights, not between single planes.", "space_group_within_0.05_A": "P-1", "its_cut_leaves_two_like_faces": true, "the_crystal": {"coordination": 5.7, "bond_A": 2.096, "bader_charge_e": 2.69, "anions": ["8 O on 3 cations at 2.11 Å, -1.34 e"]}, "layers_of_cations_from_the_top": {"coordination": [4.4, 5.7, 6.2, 6.0, 6.0, 6.2, 5.7, 4.4], "bond_A": [2.012, 2.095, 2.128, 2.109, 2.109, 2.128, 2.095, 2.012], "bader_charge_e": [2.56, 2.65, 2.68, 2.68, 2.68, 2.68, 2.65, 2.56]}, "spacings_between_them_A": [1.655, 1.839, 1.824, 1.839, 1.655], "their_changes_from_the_crystal's_percent": [-3.8, -13.1, -3.4, -4.2, -3.4, -13.1, -3.8], "each_face's_anions_and_any_foreign_ones_inside": {"top": ["2 O on 2 cations at 2.03 Å, -1.32 e", "3 O on 3 cations at 2.13 Å, -1.30 e"], "bottom": ["2 O on 2 cations at 2.03 Å, -1.32 e", "3 O on 3 cations at 2.13 Å, -1.30 e"]}, "cell_A": [[5.029, 0.0, 0.0], [0.0, 7.641, 0.0], [0.0, 0.0, 28.5]], "fractional_positions": {"O": "0.7609 0.1895 0.7547; 0.1836 0.8271 0.7424; 0.7185 0.5279 0.6987; 0.2816 0.1537 0.6950; 0.6888 0.9328 0.6859; 0.2047 0.5040 0.6754; 0.7609 0.2556 0.6378; 0.2035 0.8436 0.6345; 0.7512 0.7012 0.6189; 0.2891 0.2533 0.6065; 0.7541 0.0086 0.5716; 0.2842 0.5742 0.5715; 0.7450 0.4423 0.5577; 0.2514 0.9826 0.5528; 0.7486 0.7520 0.5094; 0.2334 0.3024 0.5065; 0.7671 0.1772 0.4935; 0.2514 0.7278 0.4906; 0.7490 0.4971 0.4472; 0.2551 0.0373 0.4423; 0.7158 0.9054 0.4285; 0.2463 0.4712 0.4284; 0.7111 0.2264 0.3935; 0.2490 0.7785 0.3810; 0.7968 0.6360 0.3655; 0.2393 0.2241 0.3622; 0.7955 0.9756 0.3247; 0.3114 0.5469 0.3141; 0.7185 0.3258 0.3050; 0.2818 0.9518 0.3013; 0.8166 0.6526 0.2576; 0.2392 0.2902 0.2453", "Zr": "0.4728 0.0112 0.7385; 0.9365 0.3043 0.6993; 0.9852 0.7296 0.6862; 0.5134 0.4851 0.6277; 0.4779 0.0288 0.6230; 0.0109 0.7633 0.5654; 0.9833 0.2306 0.5601; 0.4854 0.5106 0.5039; 0.5147 0.9692 0.4960; 0.0170 0.2492 0.4399; 0.9894 0.7164 0.4346; 0.5224 0.4509 0.3770; 0.4868 0.9946 0.3723; 0.0151 0.7501 0.3138; 0.0637 0.1754 0.3007; 0.5274 0.4685 0.2615"}}, "notes_on_the_results": {"doubts": ["ZrO2's free Pbcn crystal isn't quite a minimum in r²SCAN+rVV10. ", "Any faces with which it leaves its phase are passed over, so its faces needn't be those that it has at other thicknesses.", "No barrier towards the lower film was calculated, so this one may only rest on a shoulder on the way there."]}, "run_times": ["a crystal's r²SCAN+rVV10 relaxation in VASP, with steps from PET-MAD, 10 runs (12 to 24 atoms): 274 to 1,537 s each on 16 vCPUs (AMD EPYC, Intel Xeon).", "a search of the faces with the learned potential PET-MAD, 3 runs (48 atoms): 145 to 616 s each on 16 vCPUs (AMD EPYC, Intel Xeon).", "a film's r²SCAN+rVV10 relaxation in VASP, with steps from PET-MAD, 9 runs (48 atoms): 416 to 2,215 s each on 16 vCPUs (AMD EPYC, Intel Xeon).", "relaxations with the learned potential PET-MAD, 4 runs (48 atoms): 44 to 62 s each on 8 vCPUs (AMD EPYC).", "a film's single points in VASP, in r²SCAN+rVV10, r²SCAN, PBEsol and the LDA, with Bader's charges by critic2 (48 atoms): 701 s on 16 vCPUs (AMD EPYC).", "a film's one-shot HSE06 single point in VASP, after one in r²SCAN+rVV10 (48 atoms): 669 s on 16 vCPUs (AMD EPYC).", "a film's HSE06 single point in VASP, after one in r²SCAN+rVV10 (48 atoms): 4,533 s on 32 vCPUs (Intel Xeon).", "a crystal's single points in VASP, in r²SCAN+rVV10, r²SCAN, PBEsol and the LDA, with Bader's charges by critic2 (12 atoms): 126 s on 8 vCPUs (AMD EPYC).", "a crystal's one-shot HSE06 single point in VASP, after one in r²SCAN+rVV10, 3 runs (12 atoms): 118 to 199 s each on 8 vCPUs (AMD EPYC).", "a crystal's HSE06 single point in VASP, after one in r²SCAN+rVV10 (12 atoms): 683 s on 16 vCPUs (Intel Xeon).", "a crystal's single points in VASP, in r²SCAN+rVV10, r²SCAN, PBEsol and the LDA, with Bader's charges by critic2, 2 runs (12 atoms): 179 to 256 s each on 16 vCPUs (AMD EPYC).", "a crystal's HSE06 single point in VASP, after one in r²SCAN+rVV10, 2 runs (12 atoms): 838 to 1,148 s each on 32 vCPUs (AMD EPYC).", "a crystal's r²SCAN+rVV10 relaxation in VASP, with steps from PET-MAD, 2 runs (12 atoms): 330 to 446 s each on 8 vCPUs (Intel Xeon)."]}